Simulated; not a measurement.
{"formula": "KGaCl4", "space_group": "Pnma", "property": "orbital make-up of the electronic states", "method": {"name": "r²SCAN+rVV10, with Löwdin's projections of the states", "program": "our DFT code", "known_error": "In our tests on 61 crystals, our DFT code and VASP agreed within 0.05 eV on a centre and 1 point on a share nine times in ten, but another choice of orbitals often changes a share by 10 to 60% of itself, and typically moves a centre by 0.1 eV, or by 0.3 for an early metal's d and 0.7 for a metal's p."}, "notes": ["Our DFT code projects the states on free atoms' orbitals, made orthogonal by Löwdin's method, and our own script averages over energy, so counts and shares are approximate.", "A shell's centre is the mean energy of the middle 80% of its filled states, over all its element's atoms, and its marks are the means around their 10% and 90% points. Its count includes its share of the bonds, so a formally empty shell has one too.", "Energies are from the valence-band top, and states are counted down to −17 eV. A shell may have gaps between its marks, so its centre is a mean and needn't be a level. Weight in a distant band can pull a mark far out, and the centre too.", "The shares of the highest filled and the lowest empty state are means over any states that are degenerate with them. Those within 0.3 eV can differ, since a flatter band nearby can outweigh that state.", "The rest of the states lies in shells that aren't named, such as most elements' outer s, or in no orbital, as between the atoms. At the lowest empty state it is so large that the named shells are a poor description. Most metals' empty p shells aren't projected on, so their neighbours' counts and shares take in part of that weight.", "The remaining notes are on the crystal's structure and ground state.", "The gap of a halide in r²SCAN+rVV10 is typically 25 to 35% too narrow, by our tests."], "values": {"filled_shells": {"K 3p": {"electrons_per_atom": 6.0, "centre_eV": -11.13, "lower_mark_eV": -11.2, "upper_mark_eV": -11.1}, "Ga 4s": {"electrons_per_atom": 0.8, "centre_eV": -7.42, "lower_mark_eV": -14.2, "upper_mark_eV": -4.7}, "Ga 4p": {"electrons_per_atom": 1.5, "centre_eV": null, "lower_mark_eV": null, "upper_mark_eV": -1.9}, "Cl 3p": {"electrons_per_atom": 5.5, "centre_eV": -1.1, "lower_mark_eV": -3.1, "upper_mark_eV": -0.2}}, "shares_within_0.3_eV_of_the_valence_band_top_percent": {"Cl 3p": 99, "the rest": 1}, "shares_within_0.3_eV_of_the_conduction_band_bottom_percent": {"Ga 4s": 40, "Cl 3p": 27, "Ga 4p": 1, "the rest": 33}, "shares_of_the_highest_filled_state_percent": {"Cl 3p": 100}, "shares_of_the_lowest_empty_state_percent": {"Ga 4s": 35, "Cl 3p": 22, "the rest": 42}}, "structure": {"cell": {"a": 10.29, "b": 7.007, "c": 9.411}, "sites": [["K", "4c", 0.1975, 0.25, 0.218], ["Ga", "4c", 0.0587, 0.25, 0.6851], ["Cl", "4c", 0.2378, 0.25, 0.5621], ["Cl", "4c", 0.3855, 0.25, 0.9476], ["Cl", "8d", 0.0583, 0.5018, 0.8218]], "relaxed_in": "r²SCAN+rVV10", "starting_structure": "a calculated one from the Materials Cloud three-dimensional crystals database, as copied in the data set Massive Atomic Diversity"}, "ground_state": {"method": "r²SCAN+rVV10", "program": "our DFT code", "energy_above_hull_meV_per_atom": 9, "magnetic_order": "none"}, "notes_on_the_results": {"notes": ["Part of Ga 4p lies far down, among the s bands, which pull its lower mark down to −14.2 eV, and can pull its centre too, which comes out at −6.50 eV, so neither is given as a value.", "The highest energy at which K 3p holds most of the states is −11.01 eV, and the next band begins 5.90 eV above that.", "The remaining notes are on the crystal's structure and ground state.", "The crystal lies 9 meV per atom above another structure of this formula, a measured one (COD 2201772) in space group P2_1/c."]}, "run_times": {"this_property": ["Our DFT code, r²SCAN+rVV10 single point with density of states (24 atoms, 36 k-points, 288-point k-mesh for the density of states): 63 s on 16 vCPUs (AMD EPYC)."]}}